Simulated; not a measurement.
{"formula": "CdZnO2", "space_group": "Cmc2_1", "property": "band gap", "method": {"name": "HSE06, without phonons or spin–orbit coupling, but for the values that name the coupling", "program": "dft", "known_error": "In our tests on 31 oxides and halides of Zn, Cd, Ga, In, Ge, Sn or Sb, HSE06's gap was nearly always narrower than the measured one, by 0.55 eV on average."}, "notes": ["Coordinates of k are in the reciprocal axes of the conventional cell."], "caution": "The crystal's structure or ground state is in some doubt; see the notes after the results.", "structure": {"cell": {"a": 3.14, "b": 12.606, "c": 5.212}, "sites": [["Cd", "4a", 0, 0.0574, 0], ["Zn", "4a", 0, 0.3102, 0.0105], ["O", "4a", 0, 0.1972, 0.7433], ["O", "4a", 0, 0.4431, 0.8145]], "relaxed_in": "r²SCAN", "starting_structure": "a calculated one from the Alexandria database"}, "values": {"band_gap_eV": 1.35, "gap_type": "indirect", "valence_top_at": "zone-boundary point k = (0, 1, 0)", "conduction_bottom_at": "Γ", "least_direct_gap_eV": 1.39, "least_direct_gap_at": "Γ", "band_gap_with_spin_orbit_eV": 1.35}, "ground_state": {"method": "r²SCAN", "program": "dft", "energy_above_hull_meV_per_atom": 70, "band_gap_eV": 0.35, "magnetic_order": "none"}, "notes_on_the_results": {"notes": ["Spin–orbit coupling doesn't change the gap in r²SCAN on this structure, and so is taken not to change HSE06's.", "The remaining notes are on the crystal's structure and ground state.", "Another structure of this formula, one from Alexandria in space group Pna2_1, lies 29 meV per atom below the crystal."]}, "run_times": {"this_property": ["HSE06 single point with band energies (8 atoms, 162 k-points, bands at 3 k-points): 19 s on 16 vCPUs (AMD EPYC).", "r²SCAN+SOC single point with band energies (8 atoms, 160 k-points, with a search for the band edges over many further k-points): 19 s on 16 vCPUs (AMD EPYC).", "Together these used 10 vCPU-minutes.", "Of these, the runs added for a study of the band edges with spin–orbit coupling (methods run: r²SCAN+SOC) used 5.1 vCPU-minutes.", "A calculation may also rest on runs that weren't added for it."]}}